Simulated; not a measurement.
{"formula": "Na2MgMoO4", "space_group": "P2/m", "property": "band gap", "method": {"name": "HSE06, without phonons or spin–orbit coupling", "program": "dft", "known_error": "In our one test on a magnet of a 4d or 5d metal HSE06's gap was about 2 eV wider than the measured one, and in 44 magnetic insulators of 3d metals it missed by 0.7 eV on average."}, "notes": ["Whether the gap is direct is judged in the zone of the magnetic cell, which is twice as large as the crystal's primitive cell and folds its bands.", "An atomic sphere holds only a third to three quarters of a 4d or 5d ion's spin.", "The remaining notes are on the crystal's structure and ground state.", "The gap in r²SCAN+U may be too narrow, but a U on Mo or W can also open a gap in a crystal that is really a metal.", "r²SCAN+U can choose the wrong magnetic order, or give one to a crystal that really has none."], "caution": "Some of these results are doubtful; see the notes after them.", "structure": {"cell": {"a": 5.339, "b": 3.076, "c": 5.64, "beta": 108.07}, "sites": [["Na", "1a", 0, 0, 0], ["Na", "1e", 0.5, 0.5, 0], ["Mg", "1f", 0, 0.5, 0.5], ["Mo", "1g", 0.5, 0, 0.5], ["O", "2m", 0.2462, 0, 0.6973], ["O", "2n", 0.2653, 0.5, 0.287]], "relaxed_in": "r²SCAN+U (U = 2.7 eV on Mo)", "starting_structure": "a calculated one from the Alexandria database"}, "values": {"band_gap_eV": 1.48, "gap_type": "indirect", "least_direct_gap_eV": 1.59, "sizes_of_the_largest_moments_within_atomic_spheres_μB": {"Mo": 1.04}}, "ground_state": {"method": "r²SCAN+U", "program": "dft", "energy_above_hull_meV_per_atom": 18, "band_gap_eV": 1.21, "magnetic_order": "antiferromagnetic"}, "notes_on_the_results": {"notes": ["HSE06 can hold up moments and open a false gap in a compound of a 4d or 5d metal that is really a metal, as many ruthenates and molybdates are.", "The remaining notes are on the crystal's structure and ground state.", "A U works against bonds between atoms of Mo or W, and favours moments in their place. In this crystal, atoms of Mo or W have moments, and their polyhedra share edges or faces. Not all such neighbours really bond. But if these do, their moments, their couplings and the gap may be false, and a form with shorter bonds may be more stable. An oxide may also seem much more stable than it is: of 36 with such moments, the U lowered the energy above the hull in 28, and by over 100 meV per atom in 11."]}, "run_times": {"this_property": ["HSE06 single point with band energies, 2 runs (16 atoms, 48 k-points, bands at 4 k-points, spin-polarised): 32 to 54 s each on 16 vCPUs (Intel Xeon).", "PBEsol+U single point, 2 runs (16 atoms, 16 k-points, spin-polarised): 6 to 8 s each on 4 vCPUs (Intel Xeon).", "PBEsol+U search for the lowest filling of the orbitals (16 atoms, 16 k-points, spin-polarised, light settings): 2.3 min on 4 vCPUs (Intel Xeon).", "Together these used 33 vCPU-minutes."]}}